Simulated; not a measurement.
{"formula": "Y2Co2GeSiC", "space_group": "Cm", "property": "orbital make-up of the electronic states", "method": {"name": "r²SCAN, with Löwdin's projections of the states", "program": "our DFT code", "known_error": "In our tests on 61 crystals, our DFT code and VASP agreed within 0.05 eV on a centre and 1 point on a share nine times in ten, but another choice of orbitals often changes a share by 10 to 60% of itself, and typically moves a centre by 0.1 eV, or by 0.3 for an early metal's d and 0.7 for a metal's p."}, "notes": ["Our DFT code projects the states on free atoms' orbitals, made orthogonal by Löwdin's method, and our own script averages over energy, so counts and shares are approximate.", "A shell's centre is the mean energy of the middle 80% of its filled states, over all its element's atoms, and its marks are the means around their 10% and 90% points. Its count includes its share of the bonds, so a formally empty shell has one too.", "Energies are from the Fermi level, and states are counted down to −12 eV, or −17 for Y 4d, Ge 4s, Ge 4p, Si 3p and C 2p. A shell may have gaps between its marks, so its centre is a mean and needn't be a level. Weight in a distant band can pull a mark far out, and the centre too.", "Densities of states are of both spins, and are converged to about 5%, except beside narrow peaks and in dips. Those at the Fermi level are averaged over about 0.1 eV, so beside a steep edge they take in its tail.", "The rest of the states lies in shells that aren't named, such as most elements' outer s, or in no orbital, as between the atoms. Most metals' empty p shells aren't projected on, so their neighbours' counts and shares take in part of that weight.", "The d shell of Y is wide enough to take in part of the neighbours' states, so its weight in the filled states and at the Fermi level can be too high.", "The remaining notes are on the crystal's structure and ground state.", "r²SCAN puts the magnetic metals Cr, Fe and Co too low in energy beside many of their compounds, so one that has been made can seem unstable, most of all where that element is among its competing phases.", "r²SCAN can give a metal moments that are too large, or that the real one lacks, and can choose the wrong order."], "values": {"filled_shells": {"Y 4d": {"electrons_per_atom": 2.2, "centre_eV": null, "lower_mark_eV": null, "upper_mark_eV": -0.4}, "Co 3d": {"electrons_per_atom": 7.8, "centre_eV": -2.51, "lower_mark_eV": -4.6, "upper_mark_eV": -0.9}, "Ge 4s": {"electrons_per_atom": 1.4, "centre_eV": -9.28, "lower_mark_eV": -10.2, "upper_mark_eV": -5.5}, "Ge 4p": {"electrons_per_atom": 3.0, "centre_eV": -3.29, "lower_mark_eV": -5.8, "upper_mark_eV": -1.2}, "Si 3p": {"electrons_per_atom": 3.0, "centre_eV": -3.35, "lower_mark_eV": -5.7, "upper_mark_eV": -1.2}, "C 2p": {"electrons_per_atom": 3.2, "centre_eV": -4.21, "lower_mark_eV": -5.4, "upper_mark_eV": -1.8}}, "states_at_the_fermi_level_per_eV_per_atom": 0.49, "mean_states_per_eV_per_atom_in_ranges_from_the_fermi_level": {"−1.5 to 0 eV": 0.54, "−0.3 to 0 eV": 0.49, "0 to 0.3 eV": 0.49, "0 to 1.5 eV": 0.52}, "shares_at_the_fermi_level_percent": {"Co 3d": 42, "Y 4d": 33, "Ge 4p": 7, "Si 3p": 7, "C 2p": 7, "the rest": 5}, "states_at_the_fermi_level_per_eV_per_atom_of_its_element": {"Y 4d": 0.56, "Co 3d": 0.72, "Ge 4s": 0.015, "Ge 4p": 0.23, "Si 3p": 0.23, "C 2p": 0.23}}, "structure": {"cell": {"a": 10.654, "b": 3.904, "c": 6.812, "beta": 129.33}, "sites": [["Y", "2a", 0, 0, 0], ["Y", "2a", 0.121, 0, 0.5901], ["Co", "2a", 0.362, 0, 0.2011], ["Co", "2a", 0.7522, 0, 0.3733], ["Ge", "2a", 0.4033, 0, 0.5919], ["Si", "2a", 0.724, 0, 0.0076], ["C", "2a", 0.5586, 0, 0.2918]], "relaxed_in": "r²SCAN", "starting_structure": "a calculated one from the Open Quantum Materials Database"}, "ground_state": {"method": "r²SCAN", "program": "our DFT code", "energy_above_hull_meV_per_atom": 25, "magnetic_order": "antiferromagnetic"}, "notes_on_the_results": {"notes": ["Part of Y 4d lies far down, among the s bands, which pull its lower mark down to −8.8 eV, and can pull its centre too, which comes out at −3.01 eV, so neither is given as a value.", "Within 1.5 eV of the Fermi level the density of states, per eV and atom and averaged over about 0.1 eV, is highest (1.04) at the lower end of that range. Within 1.5 eV of the Fermi level it is lowest (0.29) at the upper end of that range."]}, "run_times": {"this_property": ["Our DFT code, r²SCAN single point with density of states (14 atoms, 400 k-points, 2,268-point k-mesh for the density of states, spin-polarised): 3.9 min on 16 vCPUs (AMD EPYC)."]}}